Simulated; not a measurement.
{"formula": "Ta3Ga2", "space_group": "P4/mbm", "property": "vacancy", "of": {"defect": "Ta vacancy", "site": ["Ta", "4h", 0.1753, 0.6753, 0.5], "charge": 0}, "method": {"name": "r²SCAN supercell, relaxed in a fixed cell", "program": "dft", "known_error": "In 25 pure metals the vacancy's energy was 0.3 eV from the measured one on average and up to 1.1 eV off; no alloy or metallic compound was checked, and of magnetic compounds only two oxides, whose O vacancies were 0.3 and 0.9 eV too high."}, "notes": ["It is in a supercell of 60 atoms that repeats every 9.7 Å.", "In the compound the chemical potential of Ta is at most its element's, and wherever it is lower, the vacancy costs less by as much.", "An element's sites are numbered in the order in which the structure lists them.", "The values leave out spin–orbit coupling."], "values": {"formation_energy_with_its_atom_put_in_its_element_eV": 3.11, "the_same_with_no_atom_moved_eV": 3.79, "element_as": "bcc Ta (space group Im-3m)", "change_of_net_moment_muB": 0.0}, "structure": {"cell": {"a": 6.854, "c": 3.495}, "sites": [["Ta", "2a", 0, 0, 0], ["Ta", "4h", 0.1753, 0.6753, 0.5], ["Ga", "4g", 0.3744, 0.8744, 0]], "relaxed_in": "r²SCAN", "starting_structure": "a calculated one from the Materials Project"}, "ground_state": {"method": "r²SCAN", "program": "dft", "energy_above_hull_meV_per_atom": 0, "magnetic_order": "none"}, "notes_on_the_results": {"notes": ["Of the sites that DFT relaxed, the cheapest is Ta2.", "Relaxing moves the nearest atoms: 6 Ga by 0.14 to 0.34 Å inwards; 4 Ta by 0.05 Å outwards. The only distance that shortens by 0.4 Å or more, to under 3.6 Å, is Ga–Ga, from 3.50 to 2.92 Å.", "A learned potential (PET-OMat) gave DFT its first guesses, and found no other low minimum by pushing the atoms around this vacancy. From the undistorted crystal, DFT reached the same energy. Also relaxed: Ta1, 0.88 eV higher (its largest move is Ga's 0.13 Å). That comparison is only on the relaxation's coarser k-points."]}, "run_times": {"this_property": ["The learned potential PET-OMat, relaxations of a supercell with a vacancy (59 atoms, 2 defect positions): 25 s on 16 vCPUs (AMD EPYC).", "r²SCAN relaxation in a fixed cell, 4 runs (3×3×3 k-mesh): from 24 s (59 atoms, 5 steps) to 50 s (59 atoms, 6 steps) on 16 vCPUs (AMD EPYC), summing to 2.7 min.", "r²SCAN single point, 9 runs (59 atoms): from 19 s (3×3×3 k-mesh) to 3.0 min (150 k-points) on 16 vCPUs (AMD EPYC), summing to 8.8 min.", "r²SCAN single point, 2 runs (10 atoms): 13 s (162 k-points) and 30 s (900 k-points) on 4 vCPUs (AMD EPYC).", "Together these used 3.2 vCPU-hours.", "Its runs, timed or not, include those on the perfect crystal, but not any shared ones behind its element's energy."]}}